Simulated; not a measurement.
{"formula": "CaTaO2N", "space_group": "P2_1/c", "property": "phonon spectrum", "method": {"name": "harmonic phonons by finite displacements in r²SCAN", "program": "Our DFT code for the forces and phonopy 4.13 for the interpolation, with our own scripts for the force constants and sums", "known_error": "In our tests of r²SCAN, 11 of 136 crystals with a measured structure had an imaginary mode, and in 7 crystals whose lowest mode was at 20i to 73i cm⁻¹, VASP's lay within 9 cm⁻¹ of it."}, "notes": ["The force constants are from frozen waves at 8 distinct wavevectors, on a superlattice that is at least 11 Å across.", "The LO–TO splitting is from Born charges and ε∞ found by perturbation theory in our DFT code with r²SCAN.", "The zone's boundary is listed only where a wave doubles the cell.", "The dispersion's lines are in the reciprocal axes of the conventional cell, and run from Γ up to the wave that doubles the primitive cell. A point with * is interpolated, which is least sure for the lowest branches, and can make a real mode imaginary. At ζ = 0 the longitudinal modes have their shift for that direction.", "A negative frequency is an imaginary one.", "Wavevectors q are in the reciprocal axes of the conventional cell.", "The values leave out spin–orbit coupling.", "The remaining notes are on the crystal's structure and ground state.", "The gap in r²SCAN is typically 20 to 30% too narrow, by our tests."], "caution": "Some of these results are doubtful; see the notes after them.", "structure": {"cell": {"a": 5.529, "b": 5.638, "c": 9.563, "beta": 125.09}, "sites": [["Ca", "4e", 0.2336, 0.0406, 0.7465], ["Ta", "2a", 0, 0, 0], ["Ta", "2d", 0.5, 0, 0.5], ["O", "4e", 0.236, 0.7146, 0.4501], ["O", "4e", 0.34, 0.0224, 0.2503], ["N", "4e", 0.1708, 0.2159, 0.4559]], "relaxed_in": "r²SCAN", "starting_structure": "a calculated one from the Alexandria database"}, "values": {"has_imaginary_modes": true, "most_imaginary_frequency_cm-1": -165, "most_imaginary_at": "Γ", "highest_frequency_cm-1": 933, "optical_frequencies_at_gamma_cm-1": [-165, -161, -53, -47, 61, 82, 114, 122, 141, 142, 145, 178, 182, 184, 192, 193, 197, 202, 207, 209, 215, 216, 222, 233, 237, 255, 255, 268, 285, 294, 300, 301, 324, 336, 349, 353, 371, 381, 391, 411, 465, 475, 481, 503, 510, 523, 526, 546, 558, 566, 577, 597, 603, 634, 794, 918, 928], "frequencies_at_zone_boundary_cm-1": {"q = (0, 0, 1/2)": [-150, -150, -32, -32, 76, 76, 90, 90, 139, 139, 147, 147, 154, 154, 171, 171, 180, 180, 188, 188, 199, 199, 219, 219, 228, 228, 231, 231, 278, 278, 289, 289, 295, 295, 313, 313, 340, 340, 358, 358, 421, 421, 466, 466, 474, 474, 514, 514, 535, 535, 558, 558, 580, 580, 614, 614, 773, 773, 923, 923], "q = (1/2, 1/2, 1/2)": [-110, -110, 57, 57, 74, 74, 86, 86, 115, 115, 165, 165, 170, 170, 174, 174, 181, 181, 197, 197, 217, 217, 221, 221, 256, 256, 258, 258, 271, 271, 319, 319, 340, 340, 350, 350, 381, 381, 385, 385, 394, 394, 419, 419, 470, 470, 491, 491, 509, 509, 531, 531, 556, 556, 620, 620, 808, 808, 920, 920], "q = (1/2, 1/2, 0)": [-103, -103, 77, 77, 101, 101, 118, 118, 123, 123, 135, 135, 168, 168, 174, 174, 205, 205, 211, 211, 228, 228, 231, 231, 256, 256, 267, 267, 295, 295, 310, 310, 326, 326, 336, 336, 366, 366, 388, 388, 401, 401, 413, 413, 469, 469, 501, 501, 516, 516, 525, 525, 593, 593, 602, 602, 805, 805, 920, 920], "q = (1/2, 0, 1/2)": [69, 69, 85, 85, 105, 105, 129, 129, 137, 137, 155, 155, 161, 161, 185, 185, 208, 208, 214, 214, 225, 225, 234, 234, 240, 240, 247, 247, 280, 280, 292, 292, 306, 306, 327, 327, 334, 334, 393, 393, 410, 410, 429, 429, 495, 495, 505, 505, 554, 554, 567, 567, 579, 579, 611, 611, 868, 868, 872, 872], "q = (0, 1/2, 0)": [73, 73, 94, 94, 108, 108, 130, 130, 144, 144, 152, 152, 174, 174, 184, 184, 195, 195, 224, 224, 231, 231, 242, 242, 252, 252, 268, 268, 277, 277, 283, 283, 319, 319, 334, 334, 338, 338, 374, 374, 431, 431, 442, 442, 466, 466, 492, 492, 553, 553, 580, 580, 585, 585, 616, 616, 868, 868, 871, 871], "q = (1/2, 0, 0)": [77, 92, 103, 105, 110, 111, 122, 124, 129, 130, 130, 132, 181, 189, 193, 198, 200, 201, 213, 215, 230, 233, 234, 239, 239, 242, 245, 246, 250, 259, 282, 290, 304, 307, 320, 324, 370, 374, 383, 385, 410, 424, 428, 429, 495, 496, 499, 505, 567, 569, 570, 579, 586, 587, 589, 603, 867, 868, 868, 870], "q = (0, 1/2, 1/2)": [92, 92, 98, 98, 122, 122, 123, 123, 129, 129, 134, 134, 195, 195, 200, 200, 219, 219, 222, 222, 228, 228, 235, 235, 249, 249, 255, 255, 259, 259, 266, 266, 316, 316, 326, 326, 386, 386, 398, 398, 412, 412, 427, 427, 478, 478, 485, 485, 576, 576, 580, 580, 596, 596, 598, 598, 867, 867, 868, 868]}, "dispersion_cm-1": {"(ζ, 0, 0)": {"ζ = 0": [-165, -87, -51, -47, 0, 0, 0, 82, 114, 115, 140, 141, 145, 178, 181, 182, 184, 192, 193, 197, 202, 209, 214, 216, 222, 233, 236, 245, 255, 268, 271, 294, 300, 301, 310, 336, 348, 353, 371, 381, 389, 411, 465, 473, 475, 481, 503, 510, 526, 528, 546, 558, 566, 597, 603, 634, 791, 794, 918, 928], "ζ = 1/4*": [-26, 58, 63, 68, 87, 107, 110, 111, 122, 144, 149, 154, 166, 167, 168, 183, 189, 189, 202, 203, 213, 217, 223, 226, 233, 240, 249, 257, 261, 268, 276, 285, 291, 314, 323, 326, 346, 356, 356, 364, 396, 415, 446, 466, 484, 492, 504, 516, 538, 545, 557, 570, 583, 593, 596, 624, 812, 813, 905, 917], "ζ = 1/2": [77, 92, 103, 105, 110, 111, 122, 124, 129, 130, 130, 132, 181, 189, 193, 198, 200, 201, 213, 215, 230, 233, 234, 239, 239, 242, 245, 246, 250, 259, 282, 290, 304, 307, 320, 324, 370, 374, 383, 385, 410, 424, 428, 429, 495, 496, 499, 505, 567, 569, 570, 579, 586, 587, 589, 603, 867, 868, 868, 870]}, "(0, ζ, 0)": {"ζ = 0": [-161, -80, -53, 0, 0, 0, 61, 82, 106, 122, 141, 141, 142, 172, 182, 184, 188, 192, 193, 197, 207, 209, 215, 216, 221, 233, 237, 255, 255, 265, 285, 294, 300, 301, 324, 336, 349, 353, 371, 381, 391, 406, 432, 465, 478, 481, 503, 513, 523, 526, 558, 566, 577, 597, 603, 634, 794, 804, 918, 928], "ζ = 1/4*": [27, 45, 62, 78, 85, 97, 109, 113, 117, 137, 143, 146, 163, 168, 174, 189, 189, 198, 203, 205, 210, 214, 227, 230, 242, 246, 257, 258, 270, 279, 287, 297, 308, 319, 320, 328, 337, 340, 369, 384, 399, 402, 441, 467, 470, 479, 486, 515, 533, 552, 562, 564, 582, 596, 600, 633, 811, 824, 905, 918], "ζ = 1/2": [73, 73, 94, 94, 108, 108, 130, 130, 144, 144, 152, 152, 174, 174, 184, 184, 195, 195, 224, 224, 231, 231, 242, 242, 252, 252, 268, 268, 277, 277, 283, 283, 319, 319, 334, 334, 338, 338, 374, 374, 431, 431, 442, 442, 466, 466, 492, 492, 553, 553, 580, 580, 585, 585, 616, 616, 868, 868, 871, 871]}, "(0, 0, ζ)": {"ζ = 0": [-165, -161, -47, -26, 0, 0, 0, 82, 114, 120, 141, 141, 145, 178, 182, 184, 191, 192, 193, 197, 202, 209, 213, 216, 222, 233, 236, 248, 255, 256, 268, 294, 300, 301, 324, 336, 348, 353, 371, 381, 390, 411, 458, 465, 475, 481, 503, 510, 523, 526, 546, 558, 573, 597, 603, 634, 745, 794, 918, 928], "ζ = 1/4*": [-158, -155, -41, -26, 42, 44, 76, 94, 112, 127, 136, 147, 156, 173, 174, 178, 182, 186, 190, 191, 198, 214, 214, 218, 226, 229, 238, 245, 257, 270, 272, 294, 295, 303, 321, 324, 341, 352, 358, 371, 404, 421, 462, 465, 474, 479, 505, 521, 527, 529, 545, 563, 570, 594, 605, 627, 754, 788, 919, 927], "ζ = 1/2": [-150, -150, -32, -32, 76, 76, 90, 90, 139, 139, 147, 147, 154, 154, 171, 171, 180, 180, 188, 188, 199, 199, 219, 219, 228, 228, 231, 231, 278, 278, 289, 289, 295, 295, 313, 313, 340, 340, 358, 358, 421, 421, 466, 466, 474, 474, 514, 514, 535, 535, 558, 558, 580, 580, 614, 614, 773, 773, 923, 923]}}, "density_of_states": {"bin_width_cm-1": 50, "percent_of_modes": [1, 7, 10, 11, 13, 10, 8, 7, 5, 6, 5, 8, 3, 0, 0, 1, 2, 1, 2], "percent_imaginary": 1.4}, "mean_frequency_cm-1": null, "zero_point_energy_meV_per_atom": null, "vibrational_entropy_J_per_K_mol_atoms": null, "isochoric_heat_capacity_J_per_K_mol_atoms": null}, "ground_state": {"method": "r²SCAN", "program": "our DFT code", "energy_above_hull_meV_per_atom": 51, "magnetic_order": "none"}, "notes_on_the_results": {"notes": ["There are imaginary modes at 4 of the 8 wavevectors that were calculated. The lowest calculated mode is 165i cm⁻¹ at Γ. It has 43% of its kinetic energy on Ta, 34% on O and 21% on N. N moves furthest. So the crystal would distort at 0 K, unless zero-point motion prevents it. Heat can make such a structure stable, which harmonic phonons can't show.", "The optical frequencies at Γ are without the shift of the longitudinal modes, which takes none above the highest.", "The sums over the modes don't count as values, since they need every mode to be real. With every imaginary mode, which is 1.4% of all, taken as a real one of the same size, the sums over the zone give a mean frequency of 337 cm⁻¹, a zero-point energy of 62.7 meV per atom, and at 298 K an entropy of 21.1 and a heat capacity of 19.6 J/(K·mol of atoms). The lowest gap in the spectrum runs from 634 to 745 cm⁻¹.", "The remaining notes are on the crystal's structure and ground state.", "Another structure of this formula, one from the Materials Project in space group Pmc2_1, lies 50 meV per atom below the crystal."]}, "run_times": {"this_property": ["Our DFT code, r²SCAN single point, 145 runs: from 7 s (20 atoms, 128 k-points) to 84 s (40 atoms, 64 k-points) on 16 vCPUs, summing to 1.7 h.", "Our DFT code, r²SCAN DFPT permittivity and Born charges with their ground state (20 atoms, 72 k-points, further k-points of its own for the field's response): 99 s on 16 vCPUs (Intel Xeon).", "phonopy, phonon spectrum and thermal properties from given force constants (20 atoms): 5 s on 4 vCPUs (AMD EPYC).", "phonopy, phonon density of states from given force constants (20 atoms): 2 s on 4 vCPUs (AMD EPYC).", "phonopy, phonon dispersion from given force constants (20 atoms): 1 s on 4 vCPUs (AMD EPYC).", "Together these used 27 vCPU-hours."]}}